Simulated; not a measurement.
{"formula": "La6Sb2PTe3", "space_group": "C2/m", "property": "Bader charges", "method": {"name": "r²SCAN+rVV10, with Bader's analysis of the density", "program": "our DFT code", "known_error": "In our tests on over 100 crystals, our DFT code's and VASP's mean charges of an element differed by 0.01 e in the median, and by about 0.3 e at most, in perchlorates, where our DFT code's match a calculation with all the electrons."}, "notes": ["A Bader charge is not an oxidation state: in a salt it's usually smaller, and in an alloy it also counts how the atoms share the space.", "Our own script averages the atoms' charges, and gives any maximum of the density on a bond between two like atoms of a non-metal or metalloid to those atoms.", "Electrons between the atoms, as in an electride, count as an atom's unless the density has a maximum there.", "The values leave out spin–orbit coupling."], "values": {"mean_charges_e": {"La": 1.57, "Sb": -1.68, "P": -1.92, "Te": -1.37}, "mean_basin_volumes_Å3": {"La": 24.3, "Sb": 43.0, "P": 34.7, "Te": 43.5}}, "structure": {"cell": {"a": 19.837, "b": 4.515, "c": 9.131, "beta": 103.81}, "sites": [["La", "4i", 0.1546, 0, 0.0813], ["La", "4i", 0.1675, 0, 0.5792], ["La", "4i", 0.5, 0, 0.2229], ["Sb", "4i", 0.3341, 0, 0.6672], ["P", "2a", 0, 0, 0], ["Te", "2c", 0, 0, 0.5], ["Te", "4i", 0.3297, 0, 0.1644]], "relaxed_in": "r²SCAN+rVV10", "starting_structure": "a calculated one from the Alexandria database"}, "ground_state": {"method": "r²SCAN+rVV10", "program": "our DFT code", "energy_above_hull_meV_per_atom": 12, "magnetic_order": "none"}, "run_times": {"this_property": ["Our DFT code, r²SCAN+rVV10 single point with Bader charges (12 atoms, 240 k-points): 32 s on 16 vCPUs (AMD EPYC)."]}}